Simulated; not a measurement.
{"title": "Electromigration barriers: the Si vacancy on Pt2Si(101)", "crystal": {"formula": "Pt2Si", "structure": "space group I4/mmm", "space group": "I4/mmm (139)", "r²SCAN conventional cell's edges in Å, and its angles": [3.944, 3.944, 5.959, 90.0, 90.0, 90.0]}, "face": "An ideal cut, bare and relaxed, with no search for a reconstruction or segregation. It has Pt outermost. Of this plane's 3 ideal cuts it's the lowest in r²SCAN, at the exact composition. Of the 5 densest lattice planes that were compared, this has the lowest r²SCAN surface energy, as the mean of a cut's two sides. Those cuts are all between whole layers. A face with only part of its top layer wasn't among them, and can be lower.", "method": "Plane-wave PAW DFT, in a periodic slab of 72 atoms, 8.0 Å thick, with its lowest layers held, about 15 Å of vacuum and a dipole correction, at the perfect crystal's lattice at 0 K, with no spin–orbit coupling or zero-point energy. The learned potential PET-MAD proposed the starting structures, and gives none of the values. Structures and vibrations are r²SCAN's, without spin, with 0.25 eV of Gaussian smearing and k-points about 0.22 Å⁻¹ apart. Energies are single points on an interpolated mesh that is twice as fine, extrapolated from 0.15 eV of smearing to none, each with a search for lower electronic and magnetic states at 0.30 Å⁻¹. PBEsol and RPBE take those structures, scaled to their own volumes of the crystal. The smooth cutoff's middle is 570 eV in r²SCAN and 360 eV in the others.", "lab_check": "This method missed its lab check. The main method differed from 11 measured barriers of a metal's own adatom, on faces of Al, Cu, Ir, Rh and W, by 22% on average (9 too high), and gave no value for 1 more. Our limit for passing is 20%. Vacancies, formation energies and compounds' faces are unchecked.", "our_tests": "In r²SCAN, on pure metals, larger slabs moved 47 defects' easiest barriers on average by 5% of their mean size (0.29 eV at most, and 8 by over 10%), their formation energies by 10% (0.22 eV, and 22), and 39 activation energies by 4% (0.28 eV, and 7). Denser k-points moved barriers and activation energies by under 1% on average, and δD's prefactor by up to twofold. Compounds' faces weren't tested so. A search can miss a lower form or route. ", "about": "As this defect travels it carries 1 Si atom the other way. A migration barrier is the highest saddle of the lowest route found on which the defect advances without end, over the lowest form that has the same atoms, which needn't lie on that route. How much it carries depends on its number too, so the activation energy adds its formation energy, with atoms taken from or given to the bulk. That is an effective energy at 300 °C, with the chemical potentials that the bulk's single defects set at the exact composition. δD is its number per area in equilibrium, with its vibrations' entropy, times its diffusion coefficient and an atom's volume, on a terrace with no steps or thermal expansion. Neither δD nor the activation energy is given where it forms for under 0.15 eV in this slab, since a face with so cheap a defect wouldn't stay as it was cut. Rates are from classical harmonic transition-state theory, with the forms in equilibrium with each other, and are poor for barriers under about 0.15 eV. All methods use r²SCAN's vibrations of all the free atoms, in which any mode under 0.4 THz counts as that, but for a saddle's unstable one. Diffusion is that of a walk on the listed hops. A hop with no prefactor of its own takes that of r²SCAN's limiting one, and a form with no vibrations of its own takes the entropy of r²SCAN's lowest. The walk's count of parallel paths can be threefold off. The temperatures stand for a working chip, an accelerated test and the hottest step in making its wiring, at zero pressure. The current's force isn't calculated here. Lengths are in Å, volumes in Å³, charges in e and moments in μB. Bader charges are rough, and are left out where the program found their basins unstable.", "search": {"about": "The potential tried hops of near atoms of either element into an empty site, and of two in a chain where one alone fell back. The defect had to stay within about 5 Å across, with at most three further misplaced atoms or empty sites, and no deeper than 1.6 Å. It sought no saddle over 7 eV. r²SCAN screened the likely hops by single points, and refined the lowest routes by climbing-image elastic bands.", "on the potential": {"forms": 91, "elastic bands": 676}, "in r²SCAN": {"single points": 29, "relaxations": 6, "elastic bands": 10}}, "supercell": [[7.8876, -7.146, 0.0], [7.8876, 7.146, 0.0], [0.0, 0.0, 23.0]], "top layers of the clean face, in r²SCAN": {"Si": {"mean Bader charge": 1.58}, "Pt": {"mean Bader charge": -0.82}}, "forms, with energies over each method's lowest": [{"form": 1, "energy, eV": {"r²SCAN": 0.0, "PBEsol": 0.0, "RPBE": 0.0}, "in r²SCAN": {"parts": [{"part": "Si vacancy", "site's depth under the top": 0.5, "neighbours": {"Pt": "2 at 2.32, 2 at 2.41, 1 at 2.48, 1 at 2.53, 1 at 2.56"}, "neighbours in the perfect cell": {"Pt": "2 at 2.37, 1 at 2.42, 2 at 2.47, 1 at 2.52, 1 at 2.59"}, "neighbours' mean Bader charges": {"Pt": -0.69}}], "structure": {"elements, in order": "Si8Pt16Si15Pt32", "positions": [[1.9719, 0.78, 7.3222], [5.9157, 0.78, 7.3222], [7.8876, 4.353, 7.3222], [7.8876, -2.793, 7.3222], [9.8595, 0.78, 7.3222], [3.9438, -2.793, 7.3222], [11.8314, -2.793, 7.3222], [13.8033, 0.78, 7.3222], [9.8595, -4.0353, 6.5], [3.9438, 2.0224, 8.1444], [5.9157, 3.1107, 6.5], [7.8876, 2.0224, 8.1444], [7.8876, 6.6837, 6.5], [1.9719, -1.5506, 8.1444], [7.8876, -0.4623, 6.5], [9.8595, -1.5506, 8.1444], [9.8595, 3.1107, 6.5], [11.8314, 2.0224, 8.1444], [3.9438, -0.4623, 6.5], [5.9157, -1.5506, 8.1444], [11.8314, -0.4623, 6.5], [13.8033, -1.5506, 8.1444], [5.9157, -4.0353, 6.5], [7.8876, -5.1236, 8.1444], [3.9467, 2.0064, 10.5853], [7.888, 1.993, 10.5902], [3.8704, -0.4554, 13.927], [1.9466, -1.5563, 10.619], [5.9304, 3.1567, 13.9252], [9.8669, -1.5675, 10.5895], [5.9302, -4.0394, 13.9355], [11.8284, 2.0064, 10.5857], [7.8876, -0.4436, 13.9404], [5.9086, -1.567, 10.5893], [9.8469, 3.1559, 13.9261], [13.829, -1.5567, 10.62], [9.846, -4.0394, 13.9374], [7.8874, -5.1476, 10.5921], [11.9054, -0.4561, 13.9285], [1.9765, 0.8134, 9.7722], [9.867, -3.9348, 11.4009], [3.9329, 1.972, 12.9935], [1.9351, 0.7723, 14.4084], [5.9152, 0.7989, 9.7672], [5.9201, 3.1877, 11.4129], [7.8882, 1.9533, 13.0066], [5.8876, 0.758, 14.4169], [7.8878, 4.3733, 9.7774], [7.8878, 6.7888, 11.4219], [1.8902, -1.5877, 13.0162], [7.8894, 4.3082, 14.4835], [7.8875, -2.7628, 9.7708], [7.8881, -0.3807, 11.42], [9.8688, -1.6108, 13.0078], [7.8879, -2.815, 14.4458], [9.8603, 0.7985, 9.767], [9.8557, 3.1876, 11.4132], [11.8426, 1.9719, 12.9945], [9.8876, 0.757, 14.4173], [3.9261, -2.7559, 9.7735], [3.9351, -0.376, 11.4172], [5.9074, -1.6098, 13.0072], [3.9307, -2.8079, 14.4334], [11.8494, -2.7561, 9.7734], [11.8405, -0.3761, 11.4178], [13.8861, -1.5885, 13.0176], [11.8462, -2.8086, 14.4337], [13.7986, 0.8131, 9.7724], [5.9083, -3.9345, 11.4012], [7.8883, -5.1917, 12.977], [13.8418, 0.7714, 14.4069]]}}}, {"form": 2, "energy, eV": {"r²SCAN": 0.97, "PBEsol": 1.04, "RPBE": 0.82}, "in r²SCAN": {"parts": [{"part": "Si vacancy", "site's depth under the top": 0.5}], "other atoms far off any site, with that distance": [["Pt", 1.68]]}}, {"form": 3, "energy, eV": {"r²SCAN": 1.37, "PBEsol": 1.33, "RPBE": 1.24}, "in r²SCAN": {"parts": [{"part": "Si vacancy", "site's depth under the top": 0.5}], "other atoms far off any site, with that distance": [["Pt", 1.53], ["Pt", 1.26], ["Pt", 0.68]]}}, {"form": 4, "energy, eV": {"r²SCAN": 1.8, "PBEsol": 1.86, "RPBE": 1.67}, "in r²SCAN": {"parts": [{"part": "Si vacancy", "site's depth under the top": 0.5}, {"part": "Si vacancy", "site's depth under the top": 0.5}, {"part": "Si adatom", "height over the top": 0.84, "straight beneath": "Pt, 2.4 down", "neighbours": {"Pt": "1 at 2.33, 2 at 2.41, 1 at 2.44", "Si": "1 at 2.97"}}], "the parts' distances from each other": [3.94, 2.6, 2.6]}}, {"form": 5, "energy, eV": {"r²SCAN": 1.8, "PBEsol": 1.85, "RPBE": 1.67}, "in r²SCAN": {"parts": [{"part": "Si vacancy", "site's depth under the top": 0.5}, {"part": "Si vacancy", "site's depth under the top": 0.5}, {"part": "Si adatom", "height over the top": 0.87, "straight beneath": "Pt, 2.5 down", "neighbours": {"Pt": "1 at 2.34, 1 at 2.39, 1 at 2.41, 1 at 2.49", "Si": "1 at 2.76"}}], "the parts' distances from each other": [4.08, 2.58, 2.78]}}], "hops, with energies likewise": [{"hop": 1, "from form": 1, "to form": 2, "moves": ["Pt goes 1.69 Å, from Pt's site to off the sites"], "saddle, eV": {"r²SCAN": 1.08, "PBEsol": 1.15, "RPBE": 0.92}}, {"hop": 2, "from form": 1, "to form": 3, "moves": ["Pt goes 1.77 Å, from Pt's site to off the sites", "Pt goes 1.59 Å, from Pt's site to off the sites"], "saddle, eV": {"r²SCAN": 1.45, "PBEsol": 1.49, "RPBE": 1.27}}, {"hop": 3, "from form": 1, "to form": 5, "moves": ["Si goes 2.55 Å, from Si's site to off the sites"], "saddle, eV": {"r²SCAN": 2.01, "PBEsol": 2.06, "RPBE": 1.86}}, {"hop": 4, "from form": 1, "to form": 4, "moves": ["Si goes 2.54 Å, from Si's site to off the sites"], "saddle, eV": {"r²SCAN": 2.01, "PBEsol": 2.1, "RPBE": 1.86}, "r²SCAN Vineyard prefactor from form 1, THz": 55.0}, {"hop": 5, "from form": 1, "to form": 5, "moves": ["Si goes 2.79 Å, from Si's site to off the sites"], "saddle, eV": {"r²SCAN": 2.21, "PBEsol": 2.29, "RPBE": 2.03}, "r²SCAN Vineyard prefactor from form 1, THz": 96.0}], "directions": {"along [010]": {"the hops in one period of r²SCAN's route, each in some orientation and sense": [4, 4], "limiting hop": {"r²SCAN": 4, "PBEsol": 4, "RPBE": 4}, "migration barrier, eV": {"r²SCAN": 2.01, "PBEsol": 2.1, "RPBE": 1.86, "spread": "0.23 eV, or 12% of their mean size"}, "activation energy, with its formation, eV": {"r²SCAN": 3.85, "PBEsol": 4.06, "RPBE": 3.47, "spread": "0.59 eV, or 15% of their mean size"}, "rates": {"r²SCAN unstable mode, i THz": 3.5, "r²SCAN Vineyard prefactor from form 1, in the fixed cell, THz": 55.0, "log10 of the passages over one such saddle each way, per second, over the number of defects in the lowest form": {"100 °C": {"r²SCAN": -13.4, "PBEsol": -14.6, "RPBE": -11.4, "spread": 3.2}, "300 °C": {"r²SCAN": -4.0, "PBEsol": -4.7, "RPBE": -2.6, "spread": 2.1}, "400 °C": {"r²SCAN": -1.3, "PBEsol": -1.9, "RPBE": -0.2, "spread": 1.7}}}, "log10 of the defect's own diffusion coefficient at 300 °C, in cm²/s": {"r²SCAN": -19.0, "PBEsol": -19.8, "RPBE": -17.7}, "log10 of δD, in cm³/s": {"100 °C": {"r²SCAN": -59.5, "PBEsol": -62.3, "RPBE": -54.4, "spread": 7.9}, "300 °C": {"r²SCAN": -41.3, "PBEsol": -43.2, "RPBE": -38.0, "spread": 5.2}, "400 °C": {"r²SCAN": -36.3, "PBEsol": -37.8, "RPBE": -33.4, "spread": 4.4}}, "limiting saddle, in r²SCAN": {"moving atoms": [{"element": "Si", "off the straight line": 0.31, "neighbours": {"Pt": "1 at 2.25, 1 at 2.30, 1 at 2.44"}, "Bader charge": 1.19}], "structure": {"elements, in order": "Si8Pt16Si15Pt32", "positions": [[1.9719, 0.78, 7.3222], [5.9157, 0.78, 7.3222], [7.8876, 4.353, 7.3222], [7.8876, -2.793, 7.3222], [9.8595, 0.78, 7.3222], [3.9438, -2.793, 7.3222], [11.8314, -2.793, 7.3222], [13.8033, 0.78, 7.3222], [9.8595, -4.0353, 6.5], [3.9438, 2.0224, 8.1444], [5.9157, 3.1107, 6.5], [7.8876, 2.0224, 8.1444], [7.8876, 6.6837, 6.5], [1.9719, -1.5506, 8.1444], [7.8876, -0.4623, 6.5], [9.8595, -1.5506, 8.1444], [9.8595, 3.1107, 6.5], [11.8314, 2.0224, 8.1444], [3.9438, -0.4623, 6.5], [5.9157, -1.5506, 8.1444], [11.8314, -0.4623, 6.5], [13.8033, -1.5506, 8.1444], [5.9157, -4.0353, 6.5], [7.8876, -5.1236, 8.1444], [3.946, 1.9942, 10.5797], [7.8925, 1.9957, 10.5883], [3.854, -0.4608, 13.9124], [1.932, -1.568, 10.6239], [5.9251, 3.0729, 13.8895], [9.8986, -1.556, 10.6306], [5.8978, -3.994, 13.9166], [11.8244, 1.9818, 10.6211], [7.9532, -0.468, 13.9322], [5.9119, -1.5773, 10.5822], [9.8322, 3.1606, 13.9475], [13.7911, -1.5245, 10.5548], [9.8201, -4.0159, 13.9035], [7.8937, -5.1491, 10.5802], [13.2351, -1.1802, 15.2594], [1.9715, 0.7952, 9.7738], [9.8783, -3.9386, 11.3762], [3.9111, 1.9556, 12.9831], [1.9141, 0.7728, 14.3774], [5.9175, 0.7955, 9.7742], [5.9165, 3.1875, 11.4075], [7.903, 1.9646, 12.9953], [5.9064, 0.7132, 14.3813], [7.8755, 4.3749, 9.7743], [7.87, 6.7783, 11.4245], [1.8601, -1.6101, 13.0283], [7.7845, 4.331, 14.5059], [7.9056, -2.7529, 9.7739], [7.9017, -0.3876, 11.4288], [9.9484, -1.6238, 13.0453], [7.882, -2.8036, 14.4568], [9.8627, 0.7971, 9.7764], [9.8587, 3.1884, 11.4159], [11.8628, 1.9436, 13.0188], [9.8838, 0.7833, 14.3835], [3.9193, -2.768, 9.7721], [3.9255, -0.3957, 11.4133], [5.9057, -1.6253, 12.992], [3.9084, -2.7965, 14.4453], [11.846, -2.7653, 9.7641], [11.8438, -0.371, 11.4531], [13.8407, -1.5996, 12.9358], [11.8952, -2.8882, 14.5061], [13.7973, 0.826, 9.7649], [5.9083, -3.9334, 11.377], [7.8782, -5.1535, 12.9464], [13.9063, 0.7647, 14.3516]]}}}, "across [010]": {"the hops in one period of r²SCAN's route, each in some orientation and sense": [5, 3], "limiting hop": {"r²SCAN": 5, "PBEsol": 5, "RPBE": 5}, "migration barrier, eV": {"r²SCAN": 2.21, "PBEsol": 2.29, "RPBE": 2.03, "spread": "0.26 eV, or 12% of their mean size"}, "activation energy, with its formation, eV": {"r²SCAN": 4.05, "PBEsol": 4.25, "RPBE": 3.64, "spread": "0.61 eV, or 15% of their mean size"}, "rates": {"r²SCAN unstable mode, i THz": 3.6, "r²SCAN Vineyard prefactor from form 1, in the fixed cell, THz": 96.0, "log10 of the passages over one such saddle each way, per second, over the number of defects in the lowest form": {"100 °C": {"r²SCAN": -15.9, "PBEsol": -17.0, "RPBE": -13.5, "spread": 3.5}, "300 °C": {"r²SCAN": -5.5, "PBEsol": -6.2, "RPBE": -3.9, "spread": 2.3}, "400 °C": {"r²SCAN": -2.6, "PBEsol": -3.2, "RPBE": -1.2, "spread": 2.0}}}, "log10 of the defect's own diffusion coefficient at 300 °C, in cm²/s": {"r²SCAN": -20.1, "PBEsol": -20.8, "RPBE": -18.5}, "log10 of δD, in cm³/s": {"100 °C": {"r²SCAN": -61.5, "PBEsol": -64.2, "RPBE": -55.9, "spread": 8.3}, "300 °C": {"r²SCAN": -42.4, "PBEsol": -44.1, "RPBE": -38.8, "spread": 5.3}, "400 °C": {"r²SCAN": -37.1, "PBEsol": -38.6, "RPBE": -34.0, "spread": 4.6}}, "limiting saddle, in r²SCAN": {"moving atoms": [{"element": "Si", "off the straight line": 0.39, "neighbours": {"Pt": "1 at 2.25, 1 at 2.28, 1 at 2.48"}, "Bader charge": 1.2}], "structure": {"elements, in order": "Si8Pt16Si15Pt32", "positions": [[1.9719, 0.78, 7.3222], [5.9157, 0.78, 7.3222], [7.8876, 4.353, 7.3222], [7.8876, -2.793, 7.3222], [9.8595, 0.78, 7.3222], [3.9438, -2.793, 7.3222], [11.8314, -2.793, 7.3222], [13.8033, 0.78, 7.3222], [9.8595, -4.0353, 6.5], [3.9438, 2.0224, 8.1444], [5.9157, 3.1107, 6.5], [7.8876, 2.0224, 8.1444], [7.8876, 6.6837, 6.5], [1.9719, -1.5506, 8.1444], [7.8876, -0.4623, 6.5], [9.8595, -1.5506, 8.1444], [9.8595, 3.1107, 6.5], [11.8314, 2.0224, 8.1444], [3.9438, -0.4623, 6.5], [5.9157, -1.5506, 8.1444], [11.8314, -0.4623, 6.5], [13.8033, -1.5506, 8.1444], [5.9157, -4.0353, 6.5], [7.8876, -5.1236, 8.1444], [3.9731, 2.0234, 10.6214], [7.8651, 2.016, 10.6438], [3.9016, -0.436, 13.8995], [1.9624, -1.5511, 10.5958], [5.9711, 4.7854, 15.3257], [9.8485, -1.5704, 10.5771], [5.9326, -4.0789, 13.9648], [11.8259, 2.0006, 10.5841], [7.8626, -0.435, 13.9181], [5.9152, -1.571, 10.5804], [9.8703, 3.0636, 13.9132], [13.827, -1.5923, 10.5604], [9.84, -4.1077, 13.9094], [7.8862, -5.1707, 10.5981], [11.8641, -0.4518, 13.8845], [1.9856, 0.8132, 9.7778], [9.8531, -3.9566, 11.3935], [3.9892, 2.0134, 13.0175], [1.9539, 0.7405, 14.412], [5.9237, 0.8174, 9.7665], [5.9177, 3.2148, 11.4463], [7.8197, 2.0152, 13.0532], [5.8823, 0.7052, 14.4243], [7.904, 4.3626, 9.7728], [7.8773, 6.7679, 11.4135], [1.9534, -1.578, 12.9559], [7.9851, 4.41, 14.3975], [7.8816, -2.7725, 9.77], [7.8724, -0.3627, 11.4175], [9.8431, -1.6356, 12.9696], [7.8882, -2.8362, 14.4236], [9.8467, 0.8045, 9.7772], [9.8673, 3.1816, 11.418], [11.869, 1.9339, 13.0002], [9.8605, 0.7199, 14.4059], [3.935, -2.7616, 9.7695], [3.9671, -0.3593, 11.3951], [5.9112, -1.6355, 12.9849], [3.9325, -2.8244, 14.403], [11.8273, -2.7682, 9.7661], [11.8419, -0.3939, 11.3938], [13.8593, -1.6044, 12.9614], [11.7909, -2.7729, 14.456], [13.7968, 0.8053, 9.7676], [5.9107, -3.9525, 11.4014], [7.8651, -5.2328, 12.993], [13.8377, 0.6776, 14.4542]]}}}}, "for reference, copper's vacancy on (111), calculated alike": {"migration barrier, eV": {"r²SCAN": 0.74, "PBEsol": 0.75, "RPBE": 0.63}, "activation energy, with its formation, eV": {"PBEsol": 1.68, "RPBE": 1.35}}, "doubts": ["In r²SCAN the Pt vacancy on (101) forms for under 0.15 eV, so in equilibrium this face wouldn't stay as it was cut.", "Some of these results are doubtful; see the notes after them."], "notes_on_the_results": {"doubts": ["The potential's search left paths untried or unsettled that might be lower."]}, "run_times": ["r²SCAN relaxation of the crystal, and its stresses in each functional, in the DFT code (3 atoms): 110 s on 16 vCPUs (AMD EPYC).", "r²SCAN relaxation of the clean face in the DFT code (9 atoms): 11 s on 16 vCPUs (AMD EPYC).", "r²SCAN relaxation (72 atoms): 34 s on 16 vCPUs (AMD EPYC).", "r²SCAN single point, with a search for lower electronic states, in the DFT code (72 atoms): 381 s on 16 vCPUs (AMD EPYC).", "PBEsol single point, with a search for lower electronic states, in the DFT code, 3 runs (71 to 72 atoms): 117 to 273 s each on 16 vCPUs (AMD EPYC, Intel Xeon Platinum 8488C).", "RPBE single point, with a search for lower electronic states, in the DFT code, 2 runs (71 to 72 atoms): 178 to 182 s each on 16 vCPUs (Intel Xeon, Intel Xeon 6975P-C).", "r²SCAN vibrations in the DFT code (72 atoms): 3,559 s on 16 vCPUs (Intel Xeon).", "search for forms and paths on a learned potential (71 atoms): 3,931 s on 16 vCPUs (Intel Xeon).", "r²SCAN single points on proposed structures in the DFT code, 3 runs (71 atoms): 454 to 554 s each on 16 vCPUs (Intel Xeon).", "r²SCAN single points on proposed structures in the DFT code, 4 runs (71 atoms): 19 to 23 s each on one H100.", "r²SCAN relaxation, 6 runs (71 atoms): 10 to 14 s each on one H100.", "r²SCAN climbing-image elastic band in the DFT code, 9 runs (71 atoms): 36 to 88 s each on one H100.", "r²SCAN climbing-image elastic band in the DFT code (71 atoms): 1,210 s on 16 vCPUs (Intel Xeon 6975P-C).", "r²SCAN single point, with a search for lower electronic states, in the DFT code, 10 runs (71 atoms): 23 to 41 s each on one H100.", "RPBE single point, with a search for lower electronic states, in the DFT code, 9 runs (71 atoms): 14 to 23 s each on one H100.", "PBEsol single point, with a search for lower electronic states, in the DFT code, 8 runs (71 atoms): 14 to 27 s each on one H100.", "r²SCAN vibrations, for some of the atoms, in the DFT code, 8 runs (71 atoms): 201 to 289 s each on one H100.", "search for forms and paths on a learned potential (71 atoms): 2,688 s on 32 vCPUs (AMD EPYC)."]}